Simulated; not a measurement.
{"formula": "CoPd9Au2", "space_group": "P4/mmm", "property": "relaxed structure and formation energy", "method": {"name": "r²SCAN", "program": "dft", "known_error": "On magnetic metals in our tests, it missed measured formation enthalpies by 0.08 eV per atom and volumes by 2% on average. Its competing phases and elements may have used any of our builds. Put on one zero, their energies agreed within 0.13 meV per atom in nine of ten, but about one magnetic run in fifty ended in another state."}, "notes": ["A learned potential took the relaxation's first steps, and DFT finished it. No distortion of lower symmetry was looked for, except any that an order of spins or orbitals brings, so the crystal may be unstable against one.", "The values with spin–orbit coupling rest on a further run, with no atom moved and the spins started along c. All the others leave it out.", "The hull is built from a list of measured and predicted phases of these elements, in the same method. Most of those were relaxed by a learned potential and then loosely by DFT, which in a few left the potential's cell as it was.", "In our tests the cohesive energies of 22 transition metals missed by 0.4 eV per atom on average, and a compound carries its elements' errors in proportion.", "The states at the Fermi level are averaged over about 0.1 eV.", "A label such as Pd1 counts that element's sites, in the structure's order.", "The formation energy is relative to ferromagnetic fcc Co (lower in r²SCAN than its usual form), fcc Pd (ferromagnetic in r²SCAN, unlike the real metal; the moments lower that metal by about 10 meV per Pd atom) and fcc Au.", "Our list of phases has no other structure of this formula, so none was compared.", "r²SCAN puts the magnetic metals Cr, Fe and Co too low in energy beside many of their compounds, so one that has been made can seem unstable, most of all where that element is among its competing phases. In our tests, the formation energies of CoSb, Co₂P, Zr₂Co, HfCo₂, FeGe, FeSi and Cr₃Si lay about 0.1 to 0.2 eV per atom above measured ones, but those of Pt's alloys with Cr or Fe (CrPt₃, FePt, FePt₃ and Fe₃Pt) lay about as far below.", "r²SCAN can give a metal moments that are too large, or that the real one lacks, and can choose the wrong order."], "values": {"formation_energy_eV_per_atom": -0.042, "energy_above_hull_meV_per_atom": 9, "cohesive_energy_eV_per_atom": 4.08, "band_gap_eV": 0.0, "states_at_fermi_level_per_eV_per_atom": 0.9, "unenhanced_sommerfeld_coefficient_mJ_per_K2_per_mol_of_atoms": 2.12, "density_g_per_cm3": 12.9, "volume_Å3_per_atom": 15.13, "magnetic_order": "ferromagnetic", "kind_of_order_is_decided_in_this_method": true, "net_moment_μB_per_formula_unit": 4.48, "formation_energy_with_spin_orbit_eV_per_atom": -0.046, "band_gap_with_spin_orbit_eV": 0.0, "states_at_fermi_level_with_spin_orbit_per_eV_per_atom": 0.93, "dimensions_of_bonding": 3, "is_polar": false, "nearest_neighbours_Å": {"Co–Pd": 2.7, "Pd–Pd": 2.7, "Pd–Au": 2.78}, "neighbours": {"Co": "12 Pd (8 at 2.70 and 4 at 2.78 Å) [cuboctahedron]", "Pd1": "8 Pd at 2.70 Å and 4 Co at 2.78 Å [cuboctahedron]", "Pd2": "8 Pd (4 at 2.78 and 4 at 2.82 Å) and 4 Au at 2.81 Å [cuboctahedron]", "Pd3": "4 Au at 2.78 Å and 8 Pd (4 at 2.81 and 4 at 2.82 Å) [cuboctahedron]", "Pd4": "2 Co at 2.70 Å, 8 Pd (2 at 2.70, 4 at 2.78 and 2 at 2.81 Å) and 2 Au at 2.82 Å [cuboctahedron]", "Au": "12 Pd (4 at 2.78, 4 at 2.81 and 4 at 2.82 Å) [cuboctahedron]"}, "shortest_distances_of_other_pairs_Å": {"Co–Au": 3.88, "Co–Co": 3.93, "Au–Au": 3.93}, "lowest_mixture_of_other_formulas": [{"formula": "CoPd8", "space_group": "I4/mmm", "share_of_atoms": 0.625, "formation_energy_eV_per_atom": -0.021, "structure_is_from": "OQMD"}, {"formula": "PdAu", "space_group": "I4_1/amd", "share_of_atoms": 0.333, "formation_energy_eV_per_atom": -0.111, "structure_is_from": "our own calculations"}, {"formula": "CoPd2", "space_group": "I4/mmm", "share_of_atoms": 0.042, "formation_energy_eV_per_atom": -0.025, "structure_is_from": "Alexandria"}], "energy_above_that_mixture_meV_per_atom": 9}, "structure": {"cell": {"a": 3.926, "c": 11.777}, "sites": [["Co", "1a", 0, 0, 0], ["Pd", "1c", 0.5, 0.5, 0], ["Pd", "2e", 0, 0.5, 0.5], ["Pd", "2h", 0.5, 0.5, 0.3276], ["Pd", "4i", 0, 0.5, 0.1573], ["Au", "2g", 0, 0, 0.3296]], "relaxed_in": "r²SCAN", "before_relaxation": {"source": "a calculated one from the Alexandria database", "space_group": "P4/mmm", "cell": {"a": 3.961, "c": 11.846}, "sites": [["Co", "1a", 0, 0, 0], ["Pd", "1c", 0.5, 0.5, 0], ["Pd", "2e", 0, 0.5, 0.5], ["Pd", "2h", 0.5, 0.5, 0.3276], ["Pd", "4i", 0, 0.5, 0.1561], ["Au", "2g", 0, 0, 0.3288]]}}, "run_times": {"relaxation_and_ground_state": ["The learned potential PET-OMat, first guess at the structure, which DFT may not use (12 atoms): 11 s on 4 vCPUs (AMD EPYC).", "r²SCAN single point (12 atoms, 50 k-points, spin-polarised): 51 s on 4 vCPUs (Intel Xeon).", "r²SCAN relaxation, 4 runs (spin-polarised): from 17 s (12 atoms, 196 k-points, 4 steps) to 4.2 min (24 atoms, 512 k-points, 4 steps) on 16 vCPUs, summing to 6.7 min.", "r²SCAN single point, 3 runs (12 atoms, 256 k-points, light settings): from 21 s to 47 s (spin-polarised) on 4 vCPUs (Intel Xeon), summing to 1.9 min.", "r²SCAN single point, 10 runs (spin-polarised): from 15 s (24 atoms, 128 k-points, light settings) to 8.9 min (48 atoms, 256 k-points) on 16 vCPUs, summing to 21 min.", "r²SCAN single point with band energies (12 atoms, 1,024 k-points, bands at 126 k-points, spin-polarised): 39 s on 16 vCPUs (AMD EPYC).", "r²SCAN single point with density of states (12 atoms, 128 k-points, 1,024-point k-mesh for the density of states, spin-polarised): 21 s on 16 vCPUs (Intel Xeon).", "r²SCAN+SOC single point with density of states (12 atoms, 128 k-points, 1,024-point k-mesh for the density of states): 38 s on 16 vCPUs (AMD EPYC).", "Together these used 8.1 vCPU-hours."]}}